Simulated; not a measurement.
{"fragment": "Ni(EtCp)2", "formula": "NiC14H18", "covered_by": "CH3*, 12 in the cell, or 7.3 a nm²", "abbreviations": {"EtCp": "ethylcyclopentadienyl, C7H9"}, "face": "NiAl(110)", "about": "Part of a network of reactions for the thermal atomic layer deposition of NiAl on itself. The slab was cut from the crystal at rev-vdW-DF2's lattice (a = 2.881 Å), and is 6.2 Å thick, with its lowest 50% of atoms held and Al and Ni outermost. In rev-vdW-DF2 it had the lowest surface energy of 8 endings of 5 low-index faces that aren't polar, each in its smallest cell, at chemical potentials midway between those of the film's equilibria with its two neighbouring solids. In rev-vdW-DF2's tests of this slab with Cl, CO and an adatom, a finer k-mesh than the energies' moved an energy of adsorption by up to 0.02 eV (1.2%), a wider cell (where the site was the same) by 0.01 eV (1.1%), and more held layers by 0.04 eV (2.9%), where the percentages are of those energies' mean size.", "method": "Plane-wave PAW DFT in our DFT code. rev-vdW-DF2 made the structures and vibrations, from starts that learned potentials proposed, and r²SCAN+rVV10, optB88-vdW and RPBE are single points on those structures. optB88-vdW is close kin to rev-vdW-DF2, so their agreement shows little. RPBE has no dispersion, so it binds large fragments too weakly, to the slab and to each other. A star marks what is adsorbed. Energies are electronic, with no zero-point energy unless they say so. PET-MAD ran with D3 dispersion. The slab is Al56Ni56, with its lowest 56 atoms held, in a cell of 1.64 nm² by 27.5 Å, with a dipole correction. Its k-mesh is 2×2 shifted for structures and 3×3 for energies, which are extrapolated from a Gaussian smearing of 0.2 eV. Each energy had a search for lower electronic states. rev-vdW-DF2's also tested for a magnet, and the other methods have spin only where it found one. In a bond or a structure the slab's atoms are marked (s) and the layer's (l), and z is from the slab's highest atom under the layer alone. Atoms count as bonded within 1.22 times the sum of their covalent radii plus 0.1 Å, and hollows of different stacking aren't told apart. Wavenumbers are with the slab held still, so by the reduced mass the stretch of a bond to one of its atoms is too low, by up to about half where that atom is much the lighter. The layer is held still too, so the stretch of a heavy atom's bond to one of its light atoms can be several times too low. The layer's copies are spectators, and whatever the equation names is added to them. Every structure has that same count, which stay whole on the slab but are arranged anew, and its energy is taken against the layer alone, as its own search arranged it, which needn't be the lowest way. What is added can squeeze the spectators into the rest of a small cell, which can cost more than on a wide face at this coverage. Only a metal atom that is added, bare or in a complex, may bond to spectators, and not if one of its ligands is their like. Any other bond to one counts as another species, and so as another step. Whether such a layer would form, or last at a process's temperature, isn't tested here.", "the_layer_alone_in_rev-vdW-DF2": {"copies_by_their_bonds": {"C to 1 Al": 7, "C to 1 Al and 2 Ni": 5}}, "known_errors": ["Against 9 binding energies of H, O and small molecules on Ru, Rh and Ir, derived from measurements, the mean absolute error was 0.33 eV (29% of the mean size) in rev-vdW-DF2, 0.49 (43%) in r²SCAN+rVV10, 0.33 (29%) in optB88-vdW and 0.29 (25%) in RPBE. In rev-vdW-DF2, all of them were too strong. RPBE's error is mostly that of NH₃ and two alkanes, which it binds too weakly or not at all. In rev-vdW-DF2, 7 differences between them of over 0.2 eV (0.61 on average) were 25% off, and 100% had the right sign. So rev-vdW-DF2 missed our pass mark (0.2 eV and 25%, with differences under 50% off and 85% right in sign). Trends between faces are barely tested. No measured case had a halogen, a precursor or a large ligand, or was on Mo or a compound.", "In all 26 whole reactions that were checked against tabulated enthalpies (of metal halides, carbonyls and RuO₄), all four methods put the way from the gaseous precursor to the film too far uphill, by a mean 1.6 to 1.9 eV a molecule (47% to 57% of the mean size). Their spread doesn't show this error, and how it's shared among the steps is unknown.", "That check is of clean faces. Among spectators only two values were checked, water's binding among O on Ru and CO's barrier to burning among O on Rh (with 0.44 of a layer, against the measured 0.5), and the mean absolute error was 0.18 eV (20% of the mean size) in rev-vdW-DF2, 0.33 (37%) in r²SCAN+rVV10, 0.18 (21%) in optB88-vdW and 0.27 (30%) in RPBE. These are too few for a pass.", "A lower arrangement may exist. A fragment that is no step's reactant has seldom had such a start.", "Of 161 random states and tops on covered faces, a search twice as long from another seed found one lower by over 0.1 eV for 29 (18%), by 1.12 eV at most, and only a higher one for 25. It found one for 1 of the 2 that had none.", "In 14 random cases with no spin in the narrower cells, VASP's r²SCAN+rVV10 gave the saddles' heights over their two ends within 0.008 eV of this program's on average (1.0% of their mean size), and 0.04 eV at worst."], "search": "The learned potential PET-MAD relaxed 56 starts, and then 48 changes to the lowest. The starts brought the free molecule down onto the layer or into a hole in it, or took its poses from the clean face, so a lower form may lie behind a barrier. Another learned potential relaxed the lowest again. DFT relaxed 4 of the proposed structures.", "reaction": "Ni(EtCp)2(g) → Ni(EtCp)2*", "its_energy_eV": {"covered": {"rev-vdW-DF2": -0.76, "r²SCAN+rVV10": -0.85, "optB88-vdW": -0.96, "RPBE": 0.57, "range": "1.53 eV, 195% of their mean size (0.20 eV without RPBE)", "signs": "differ, but only by RPBE's"}, "clean": {"rev-vdW-DF2": -1.04, "r²SCAN+rVV10": -1.03, "optB88-vdW": -1.14, "RPBE": 0.18}}, "rise_from_the_clean_face_eV": {"rev-vdW-DF2": 0.28, "r²SCAN+rVV10": 0.18, "optB88-vdW": 0.18, "RPBE": 0.39, "range": "0.21 eV, 82% of their mean size (0.10 eV without RPBE)", "signs": "agree"}, "in_rev-vdW-DF2": {"bonded": "it lies clear of the slab", "bonded_on_the_clean_face": "no bond to the slab", "bonds_to_the_slab_Å": "none, and the nearest contact is 3.33 Å", "own_bonds_Å": {"C2–C6": 1.53, "Ni1–C9": 2.19, "C6–C9": 1.5, "Ni1–C10": 2.16, "C9–C10": 1.43, "Ni1–C12": 2.14, "C10–C12": 1.43, "Ni1–C14": 2.15, "C12–C14": 1.43, "Ni1–C16": 2.16, "C9–C16": 1.43, "C14–C16": 1.43, "C18–C22": 1.53, "Ni1–C25": 2.18, "C22–C25": 1.5, "Ni1–C26": 2.18, "C25–C26": 1.43, "Ni1–C28": 2.16, "C26–C28": 1.43, "Ni1–C30": 2.15, "C28–C30": 1.42, "Ni1–C32": 2.14, "C25–C32": 1.43, "C30–C32": 1.43}, "bader_charge_e": 0.13, "bader_charges_e": {"Ni1": 0.7, "C2": 0.03, "C6": 0.07, "C9": -0.08, "C10": -0.12, "C12": -0.11, "C14": -0.11, "C16": -0.12, "C18": 0.03, "C22": 0.06, "C25": -0.08, "C26": -0.11, "C28": -0.11, "C30": -0.11, "C32": -0.13}, "work_function_eV": {"the_layer_alone": 4.2, "with_it": 3.64}, "moment_of_the_cell_μB": 1.81, "wavenumbers_cm-1": "31 38 44 47 61 66 70 80 83 102 117 143 166 204 218 220 229 237 247 258 310 319 369 411 417 521 531 575 581 614 627 751 757 760 765 770 774 801 814 820 824 856 858 881 891 970 973 1009 1012 1025 1033 1035 1040 1044 1049 1055 1067 1183 1192 1214 1221 1248 1249 1279 1284 1317 1334 1339 1352 1359 1364 1390 1392 1419 1423 1443 1445 1453 1454 1463 1464 2878 2903 2930 2939 2943 2963 3000 3002 3006 3012 3102 3116 3131 3133 3139 3144 3150 3152", "to_the_nearest_spectators_Å": ["H31–H(l) 2.21", "H24–H(l) 2.22", "H23–H(l) 2.31"], "structure_Å": "Ni1 0.00 0.00 5.74; C2 0.53 -3.77 5.07; H3 1.32 -3.07 4.76; H4 0.75 -4.10 6.09; H5 0.59 -4.65 4.42; C6 -0.85 -3.12 4.97; H7 -1.62 -3.87 5.23; H8 -1.06 -2.85 3.92; C9 -1.06 -1.91 5.83; C10 -0.45 -1.63 7.09; H11 0.32 -2.23 7.58; C12 -0.99 -0.41 7.60; H13 -0.71 0.08 8.53; C14 -1.94 0.07 6.65; H15 -2.52 0.99 6.73; C16 -1.98 -0.85 5.56; H17 -2.60 -0.77 4.67; C18 -1.01 3.85 4.77; H19 -1.36 3.54 5.77; H20 -1.80 4.46 4.31; H21 -0.12 4.49 4.90; C22 -0.69 2.63 3.90; H23 -0.36 2.96 2.90; H24 -1.61 2.05 3.73; C25 0.37 1.73 4.46; C26 1.09 1.89 5.69; H27 0.95 2.69 6.41; C28 2.01 0.80 5.82; H29 2.69 0.64 6.66; C30 1.87 -0.04 4.68; H31 2.43 -0.95 4.49; C32 0.85 0.52 3.85; H33 0.51 0.12 2.90; H(l) 2.59 -1.48 2.34; H(l) -1.91 1.46 1.61; H(l) 0.37 5.08 2.33"}, "run_times": ["a search for a fragment's layers with the learned potential PET-MAD (208 atoms): 7,229 s on 16 vCPUs (AMD EPYC).", "anneals by molecular dynamics, and relaxations with a learned potential, and not DFT (160 atoms): 161 s on one shared H100.", "relaxations with a learned potential, and not DFT, 2 runs (160 to 193 atoms): 2 s each on one shared H100.", "rev-vdW-DF2 relaxation of a slab in our DFT code, 8 runs (160 to 193 atoms): 158 to 2,329 s each on 16 vCPUs (AMD EPYC, Intel Xeon).", "rev-vdW-DF2 single point on a slab in our DFT code, with a search for lower electronic states, 3 runs (160 atoms): 44 to 1,253 s each on 16 vCPUs (AMD EPYC, Intel Xeon).", "a search for a fragment's poses with the learned potential PET-MAD (145 atoms): 639 s on 16 vCPUs (AMD EPYC).", "a search for a fragment's poses among spectators with the learned potential PET-MAD (193 atoms): 1,250 s on 16 vCPUs (AMD EPYC).", "r²SCAN+rVV10 single point on a slab in our DFT code, with a search for lower electronic states (160 atoms): 248 s on 16 vCPUs (AMD EPYC).", "optB88-vdW single point on a slab in our DFT code, with a search for lower electronic states (160 atoms): 165 s on 16 vCPUs (AMD EPYC).", "RPBE single point on a slab in our DFT code, with a search for lower electronic states (160 atoms): 100 s on 16 vCPUs (AMD EPYC).", "rev-vdW-DF2 single point on a slab in our DFT code, with a search for lower electronic states (193 atoms): 316 s on 32 vCPUs (AMD EPYC).", "rev-vdW-DF2 force constants of an adsorbate by finite differences in our DFT code, 6 runs (193 atoms): 1,572 to 2,247 s each on 16 vCPUs (AMD EPYC, Intel Xeon).", "r²SCAN+rVV10 single point on a slab in our DFT code, with a search for lower electronic states (193 atoms): 636 s on 32 vCPUs (Intel Xeon).", "optB88-vdW single point on a slab in our DFT code, with a search for lower electronic states (193 atoms): 289 s on 32 vCPUs (AMD EPYC).", "RPBE single point on a slab in our DFT code, with a search for lower electronic states (193 atoms): 349 s on 32 vCPUs (AMD EPYC)."]}